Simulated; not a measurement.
{"film": "amorphous Ga–Zn oxide (Ga:Zn = 5:1)", "defect": "one added H", "method": "Plane-wave PAW DFT in VASP 6.6.1, with the potentials In_d, Ga_d_GW, Zn, O and H, at 450 eV, in a periodic amorphous cell of about 72 metal atoms, made self-consistent at the one k-point (¼, ¼, ¼). Each run begins with a rough one in PBEsol, which in a charged cell gives a BRMIX warning, as it starts from neutral atoms. Every run is a single point at a structure that r²SCAN relaxed in our DFT code, in a cell that a learned potential had quenched. A defect's structure is a minimum from a search about one site. It needn't be the lowest there, nor its charge the stable one. The cell has one defect for about 100 O, and a uniform background cancels any charge. Its O are matched to the perfect film's by the least movement, which also names any vacant site, and a distance from the defect is from the nearest of that site and its H. r²SCAN and LAK are meta-GGAs, and HSE06 is a screened hybrid. A quadrupole coupling, as NMR sees it, is C_Q = eQV_zz/h, where V_zz is the largest principal value in size of the electric field gradient at the nucleus, with the atoms at rest and no spin. η is that tensor's asymmetry, from 0 to 1, and near 1 the sign of C_Q means little. Q is 2.85783 for ²H, −25.58 for ¹⁷O, 772 for ¹¹⁵In, 107 for ⁷¹Ga and 122 for ⁶⁷Zn, in mb (Pyykkö, Mol. Phys. 116, 1328, 2018), the last good to 8%. The cores are frozen, so their polarisation is left out. The atoms described are any H, any hydroxyl's O, the nearest metal to any H on metal and, where electrons are trapped, the nearby metal or pair of metals whose spheres gain most s electrons in r²SCAN. Beside an H, those must also match the metals that hold the electrons in our DFT code. If that leaves no O or no metal, the most changed one is added, which is that within 4 Å whose 1s level the defect moves most, up or down. In, Ga and Zn count as bonded to O within 2.65, 2.35 and 2.5 Å, and to H within 2.45, 2.2 and 2.25, and H to O within 1.3.", "film's_making": "The film is modelled by 8 cubic, periodic and stoichiometric cells of 174 atoms, with no surface and no hydrogen of their own. A learned potential cooled each from a melt, at 10 K/ps from 1,900 to 700 K, at no pressure. r²SCAN relaxed the cells to zero pressure, though a cube keeps a shear stress of about 1 GPa, and aged them: it put a vacancy (neutral, and +2) or a proton at each O, or a hydride beside each metal atom, relaxed, undid that and relaxed again, and kept any form that was over 0.04 eV lower with no O–O or metal–metal bond. A wider search can still find lower ones. A sputtered or ALD film isn't made so, and its structure may differ.", "known_errors": "Against PySCF's r²SCAN with all electrons in 11 small molecules, the gradients at In, Ga and Zn were on average 10 to 12% too small with the usual potentials, and 2 to 4% with semicore ones, which free the next s and p shells. With either they were about 4% too small at O, and 3% too large at H. In four cells of amorphous InGaZnO₄, semicore potentials raised In's by 10%, Ga's by 9% and Zn's by 4%. No value here is corrected for that. In five defects' cells with the usual potentials, a cutoff of 600 eV or four k-points moved an element's in r²SCAN by under 1% on average. No larger cell was tried, and no second code has repeated a film.", "lab_check": "Against seven measured couplings of Zn, Ga and O in crystalline oxides and hydroxides, r²SCAN's median miss was 20%, which misses our bar of 15%, LAK's 20% and HSE06's 18%. r²SCAN's were 20 to 26% too small at three Ga, 43% at the one Zn, and up to 17% too large at three O. With semicore potentials, which we tried afterwards, its median miss was 18%. We found none at In or H, or in a film.", "series": "Quadrupole couplings: added H atoms in amorphous Ga–Zn oxide (Ga:Zn = 5:1)", "cell": {"name": "cell 1, site 154", "atoms_with_no_defect": "Ga60 Zn12 O102", "side_Å": 12.77, "film's_density_g/cm³": 5.2}, "charge": "−1", "hydrogen_is": "H on metal", "atoms_within_4_Å_of_the_defect_or_described_below,_by_their_numbers_in_this_cell,_xyz_in_Å": "H 174: 0.00 0.00 0.00; Zn 70: 1.38 -0.77 -0.56; Ga 19: -1.70 -0.23 0.05; O 96: -1.11 -0.20 -2.16; O 117: -1.64 0.42 1.78; O 154: 0.86 -2.46 0.41; O 141: -1.26 2.41 -0.62; O 137: -2.22 -1.98 0.52; O 83: 1.70 2.15 -1.46; O 109: 1.90 -0.35 -2.45; Zn 63: -1.21 2.31 1.74; Ga 3: -1.86 1.51 -2.12; Zn 66: 0.55 3.17 -0.35; O 152: 3.23 0.03 0.21; O 129: -3.18 0.59 -0.83; O 119: 0.60 2.95 1.60; Ga 50: 0.21 -2.88 2.08; Ga 27: 1.22 1.35 -3.15; Ga 44: 3.28 1.80 -0.70; O 74: 0.62 -1.65 3.43; Ga 47: -0.65 -0.82 -3.80; O 105: -0.77 -3.62 -1.51", "about_this_form": ["This form came from a search for H on metal, which usually isn't the lowest at this charge: in r²SCAN a hydroxyl beside a metal–metal bond is often lower.", "The film doesn't go back once this defect is undone, so its changes include a lasting rearrangement."], "nuclei": [{"nucleus": "²H of atom 174", "is": "an H on metal", "neighbours_(and_how_many_O_each_metal_has)": "Zn at 1.68 Å (3 O), Ga at 1.72 Å (4 O); nearest O at 2.44 and 2.45 Å", "C_Q_MHz": {"r²SCAN": 0.078, "LAK": 0.08, "HSE06": 0.081}, "η": {"r²SCAN": 0.18, "LAK": 0.18, "HSE06": 0.19}}, {"nucleus": "¹⁷O of atom 96", "is": "the most changed O within 4 Å", "neighbours_(and_how_many_O_each_metal_has)": "Ga at 1.81 Å (4 O), Ga at 1.86 Å (5 O), Ga at 2.29 Å (4 O)", "from_the_defect_Å": 2.44, "in_the_perfect_film": "Ga at 1.85 Å (4 O), Ga at 1.93 Å (4 O), Ga at 1.93 Å (5 O)", "moved_from_there_Å": 0.09, "in_the_perfect_film_in_r²SCAN": {"C_Q_MHz": 5.52, "η": 0.45}, "C_Q_MHz": {"r²SCAN": 5.2, "LAK": 4.88, "HSE06": 5.37}, "η": {"r²SCAN": 0.75, "LAK": 0.75, "HSE06": 0.76}}, {"nucleus": "⁶⁷Zn of atom 70", "is": "the nearest metal to an H on metal", "neighbours": "O at 2.01, 2.01 and 2.15 Å; H at 1.68 Å; nearest metal Ga at 3.06 Å", "from_the_defect_Å": 1.68, "in_the_perfect_film": "O at 2.01, 2.02, 2.12 and 2.15 Å; nearest metal Ga at 3.05 Å", "moved_from_there_Å": 0.34, "in_the_perfect_film_in_r²SCAN": {"C_Q_MHz": 15.5, "η": 1.0}, "C_Q_MHz": {"r²SCAN": -18.4, "LAK": -18.7, "HSE06": -19.0}, "η": {"r²SCAN": 0.87, "LAK": 0.89, "HSE06": 0.88}}], "other_atoms_within_4_Å": {"columns": "the atom (and its neighbours), its distance from the defect in Å, C_Q in MHz in the perfect film in r²SCAN, the same here in r²SCAN, LAK and HSE06, and η here in r²SCAN", "rows": ["Ga 19 (4 O and 1 H, was 4 O) 1.72 26.4 -13.1 -13.1 -13.3 0.36", "O 117 (Ga2Zn, was GaZn2) 2.45 6.26 4.75 4.38 4.93 0.77", "O 154 (Ga2Zn) 2.64 5.97 6.03 5.69 6.18 0.67", "O 141 (GaZn3) 2.79 3.68 4.06 3.90 4.13 0.58", "O 137 (Ga3) 3.02 6.66 6.35 6.01 6.52 0.32", "O 83 (Ga2Zn) 3.11 4.52 4.76 4.37 4.94 0.39", "O 109 (Ga2Zn) 3.12 5.68 5.64 5.36 5.78 0.35", "Zn 63 (5 O, was 4 O) 3.13 28.8 23.6 24.0 24.0 0.80", "Ga 3 (5 O) 3.20 -19.2 13.4 13.8 14.0 0.68", "Zn 66 (4 O) 3.23 -12.9 -12.9 -13.1 -13.3 0.49", "O 152 (Ga3Zn) 3.23 2.40 -2.14 -2.06 -2.22 0.87", "O 129 (Ga3) 3.33 5.89 6.18 5.79 6.37 0.74", "O 119 (GaZn2) 3.41 4.56 4.81 4.55 4.90 0.70", "Ga 50 (4 O) 3.56 -16.5 15.3 15.7 16.0 0.96", "Ga 27 (5 O) 3.63 12.1 12.7 12.7 13.0 0.31", "Ga 44 (4 O) 3.81 26.9 27.4 27.4 28.5 0.41", "O 74 (Ga3) 3.86 3.40 3.00 2.76 3.14 0.75", "Ga 47 (4 O) 3.94 11.4 15.7 15.7 16.4 0.46", "O 105 (Ga3) 4.00 5.59 5.79 5.39 6.01 0.26"]}, "run_times": ["r²SCAN ground state, with core levels and field gradients, in VASP, 2 runs (174 to 175 atoms): 490 to 551 s each on 16 vCPUs (Intel Xeon).", "LAK ground state, with core levels and field gradients, in VASP (175 atoms): 537 s on 16 vCPUs (Intel Xeon).", "HSE06 ground state, with core levels and field gradients, in VASP (175 atoms): 3,393 s on 16 vCPUs (AMD EPYC)."]}